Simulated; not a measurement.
{"formula": "UPt2", "space_group": "Cmcm", "property": "Bader charges", "method": {"name": "r²SCAN, with Bader's analysis of the density", "program": "our DFT code", "known_error": "In our tests on over 100 crystals, our DFT code's and VASP's mean charges of an element differed by 0.01 e in the median, and by about 0.3 e at most, in perchlorates, where our DFT code's match a calculation with all the electrons."}, "notes": ["Sites are numbered by element in the order of the structure's list, and are given only where an element's atoms differ by 0.05 e or more.", "A Bader charge is not an oxidation state: in a salt it's usually smaller, and in an alloy it also counts how the atoms share the space.", "Our own script averages the atoms' charges, and gives any maximum of the density on a bond between two like atoms of a non-metal or metalloid to those atoms.", "Electrons between the atoms, as in an electride, count as an atom's unless the density has a maximum there.", "The values leave out spin–orbit coupling.", "The remaining notes are on the crystal's structure and ground state.", "A real form can lie above another if it is made at high pressure or temperature. DFT can also misrank two forms, as r²SCAN puts rutile above anatase, and hcp Co above bcc.", "A partly filled 5f shell has several states in r²SCAN, and a calculation can end in one that is up to 0.1 eV per atom above the lowest, with another gap and another ranking of the magnetic orders. In our tests, r²SCAN's volumes for metals with moments on uranium ran from 4% too small to 7% too large.", "DFT can miss strong correlation in the 5f bands of uranium, so the real states at the Fermi level may be quite different.", "r²SCAN can give a metal moments that are too large, or that the real one lacks, and can choose the wrong order."], "caution": "The crystal's structure or ground state is in some doubt; see the notes after the results.", "values": {"mean_charges_e": {"U": 1.76, "Pt": -0.88}, "charges_of_unlike_sites_e": {"Pt1": -0.72, "Pt2": -1.04}, "mean_basin_volumes_Å3": {"U": 18.5, "Pt": 20.3}}, "structure": {"cell": {"a": 4.14, "b": 10.014, "c": 5.697}, "sites": [["U", "4c", 0, 0.3296, 0.25], ["Pt", "4a", 0, 0, 0], ["Pt", "4c", 0, 0.6341, 0.25]], "relaxed_in": "r²SCAN", "starting_structure": "a measured one from the Crystallography Open Database"}, "ground_state": {"method": "r²SCAN", "program": "our DFT code", "energy_above_hull_meV_per_atom": 45, "magnetic_order": "antiferromagnetic"}, "notes_on_the_results": {"notes": ["The remaining notes are on the crystal's structure and ground state.", "Its volume ends 6% larger than in the measured structure from which it began, which is beyond the usual error.", "The crystal lies 45 meV per atom above another structure of this formula, one built by analogy with a form of ThPt₂, in space group I4/mmm.", "The ground state's moments on uranium are the spins alone, without the orbital moments that spin–orbit coupling brings. The real moments on uranium, and their order, may be quite different, and in many such metals they vanish.", "Spin–orbit coupling takes the ground state's density of states at the Fermi level from 0.61 to 0.87 per eV per atom. So large a change may come from a sharp peak, and is then unreliable."]}, "run_times": {"this_property": ["Our DFT code, r²SCAN single point with Bader charges (24 atoms, 200 k-points, spin-polarised): 5.4 min on 16 vCPUs (AMD EPYC)."]}}